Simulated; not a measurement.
{"step": "Mo(CO)5* → Mo(CO)4* + CO*", "face": "tetragonal MoSi₂(110)", "about": "Part of a network of reactions for the thermal atomic layer deposition of MoSi2 on itself. The slab was cut from the crystal at rev-vdW-DF2's lattice (a = 3.215, c = 7.867 Å), and is 6.8 Å thick, with its lowest 50% of atoms held and Mo and Si outermost. In rev-vdW-DF2 its surface energy is 8% above that of the lowest face that was tried, (112), at chemical potentials midway between those of the film's equilibria with its two neighbouring solids. In rev-vdW-DF2's tests of this slab with Cl, CO and an adatom, a finer k-mesh than the energies' moved an energy of adsorption by up to 0.005 eV (0.2%), a wider cell (where the site was the same) by 0.007 eV (0.3%), and more held layers by 0.04 eV (2.1%), where the percentages are of those energies' mean size. The film is taken to be this form of the crystal, though it may grow in another, or be amorphous.", "method": "Plane-wave PAW DFT in our DFT code. rev-vdW-DF2 made the structures and vibrations, from starts that learned potentials proposed, and r²SCAN+rVV10, optB88-vdW and RPBE are single points on those structures. optB88-vdW is close kin to rev-vdW-DF2, so their agreement shows little, and RPBE has no dispersion, so it binds large fragments too weakly. A star marks what is adsorbed. Each fragment is alone in its cell on a clean face, where a film that grows is crowded and rough. Energies are electronic, with no zero-point energy unless they say so. The slab is Mo36Si72, with its lowest 54 atoms held, in a cell of 1.61 nm² by 25 Å, with a dipole correction. Its k-mesh is 2×2 shifted for structures and 3×3 shifted for energies, which are extrapolated from a Gaussian smearing of 0.2 eV. Each energy had a search for lower electronic states. rev-vdW-DF2's also tested for a magnet, and the other methods have spin only where it found one. Wavenumbers are with the slab held still, so by the reduced mass the stretch of a bond to one of its atoms is too low, by up to about half where that atom is much the lighter. Reactants and products are each at their lowest found, and apart, from runs that aren't among those timed here. Atoms count as bonded within 1.22 times the sum of their covalent radii plus 0.1 Å, and hollows of different stacking aren't told apart.", "search": "The learned potential PET-MAD began 18 scans and 40 guesses with the bonds half made, and refined the lowest, which it also tried at 24 other places. Another learned potential climbed from 32 copies of the lowest tops. A second search began from a low pose of Mo(CO)5* that DFT had relaxed, and DFT also tried pulling that apart. DFT tried 2 of the lowest paths, and a lower one may exist. Moves between sites and conformers are taken to be faster than the step. One calculator jumped between all these structures, which is the likely cause of any warning on its trajectory's energy.", "known_errors": ["Against 15 barriers of small molecules on Ru, Rh, Ir and NiAl, derived from measurements (three are those of functionals that match molecular beams, one of them RPBE), the mean absolute error was 0.41 eV (46% of the mean size) in rev-vdW-DF2, 0.50 (55%) in r²SCAN+rVV10, 0.35 (39%) in optB88-vdW and 0.16 (18%) in RPBE. On average rev-vdW-DF2 put the 7 from the gas 0.56 eV (77%) too low, the 5 splittings on the surface 0.29 eV (31%) too low and the 3 recombinations 0.28 eV (22%) too high. In rev-vdW-DF2, 29 differences between them of over 0.2 eV (0.87 on average) were 58% off, and 86% had the right sign. So rev-vdW-DF2 missed our pass mark (0.2 eV and 25%, with differences under 50% off and 85% right in sign). RPBE met it. Trends between faces are barely tested. No measured case had a halogen, a precursor or a large ligand, or was on Mo or a silicide.", "In all 26 whole reactions that were checked against tabulated enthalpies (of metal halides, carbonyls and RuO₄), all four methods put the way from the gaseous precursor to the film too far uphill, by a mean 1.6 to 1.9 eV a molecule (47% to 57% of the mean size). Their spread doesn't show this error, and how it's shared among the steps is unknown.", "A random 162 steps were searched again on PET-MAD alone, about three times as hard and from another seed. In rev-vdW-DF2 its top was over 0.1 eV lower (about 14% of a typical barrier) in 24, and that much higher in 11. Only 10 of the lower ones were converged saddles that lead to the products, and those were at most 0.5 eV lower.", "As a test of the program alone, VASP made r²SCAN+rVV10 single points on the same structures for 1099 steps of smaller fragments without spin. Its barriers differed from our DFT code's by a mean 0.004 eV (0.6% of their mean size), and by at most 0.03."], "outcome": "On the lowest proposed path DFT found no saddle, and its start relaxed straight to the products. The top is no stationary point: DFT relaxed it with its reacting coordinates held where PET-MAD's path was highest, and with springs on any other bond within the adsorbate that was about to part. Its distances from the slab were held too, as a first relaxation slid away from that point or was otherwise unsound.", "top_above_the_reactants_eV": {"rev-vdW-DF2": 0.3, "r²SCAN+rVV10": 0.27, "optB88-vdW": 0.23, "RPBE": 0.07, "range": "0.23 eV, 106% of their mean size (0.07 eV without RPBE)"}, "reaction_energy_eV": {"rev-vdW-DF2": -1.29, "r²SCAN+rVV10": -1.37, "optB88-vdW": -1.26, "RPBE": -1.1, "range": "0.27 eV, 22% of their mean size (0.11 eV without RPBE)", "signs": "agree"}, "rates": {"about": "By transition-state theory, at kT/h over the highest in free energy of the top and the two sides, with no tunnelling, diffusion or count of equivalent paths. Where two fragments meet, a constant is per site, and is to be multiplied by both coverages. The adsorbate's atoms vibrate harmonically on a rigid slab, with imaginary modes and those under 50 cm⁻¹ raised to that, which understates the entropy of what is loosely bound.", "°C": [200, 300, 400], "forward": {"rev-vdW-DF2_zero_point_change_to_the_top_eV": -0.01, "rev-vdW-DF2_prefactor_over_the_top_at_300_°C_per_s": "5.2e+13", "log10_rate_constant_per_s": {"rev-vdW-DF2": [10.5, 11.1, 11.6], "r²SCAN+rVV10": [10.9, 11.4, 11.8], "optB88-vdW": [11.3, 11.8, 12.1], "RPBE": [13.0, 13.1, 13.1], "range": [2.5, 2.0, 1.5], "range_without_RPBE": [0.8, 0.7, 0.5]}}, "backward": {"rev-vdW-DF2_zero_point_change_to_the_top_eV": -0.02, "rev-vdW-DF2_prefactor_over_the_top_at_300_°C_per_s": "2.1e+14", "log10_rate_constant_per_s": {"rev-vdW-DF2": [-2.5, 0.5, 2.6], "r²SCAN+rVV10": [-3.0, 0.1, 2.3], "optB88-vdW": [-1.4, 1.4, 3.4], "RPBE": [2.0, 4.1, 5.6], "range": [5.0, 4.0, 3.3], "range_without_RPBE": [1.6, 1.3, 1.1]}}}, "in_rev-vdW-DF2": {"apart": {"Mo(CO)5*": "Mo to 2 Mo and 2 Si; C to 1 Mo (×2); O to 1 Mo (×2); C to 1 Mo and 2 Si", "Mo(CO)4*": "Mo to 2 Mo and 2 Si; C to 1 Mo (×3); C to 1 Si; O to 1 Mo (×2)", "CO*": "C to 1 Mo"}, "along_the_path": {"top": {"eV_against_the_top_on_the_structures_mesh": 0.0, "parting_Mo1–C6_Å": 2.14, "bonded": "Mo to 2 Mo and 2 Si; C to 1 Mo (×2)"}, "after": {"eV_against_the_top_on_the_structures_mesh": -0.54, "parting_Mo1–C6_Å": 3.11, "bonded": "Mo to 2 Mo and 2 Si; C to 1 Si; O to 1 Mo; C to 1 Mo"}}, "at_the_top": {"bonds_to_the_slab_Å": {"Mo1–Si(s)": [2.65, 2.68], "Mo1–Mo(s)": [3.19, 3.27], "C4–Mo(s)": [2.67], "C6–Mo(s)": [2.42]}, "own_bonds_Å": {"Mo1–C2": 2.04, "C2–O3": 1.17, "Mo1–C4": 2.06, "C4–O5": 1.17, "Mo1–C6": 2.14, "C6–O7": 1.17, "Mo1–C8": 2.02, "C8–O9": 1.15, "Mo1–C10": 2.06, "C10–O11": 1.16}, "bader_charge_e": -0.62, "bader_charges_e": {"Mo1": 1.19, "C2": 0.73, "O3": -1.15, "C4": 0.71, "O5": -1.11, "C6": 0.65, "O7": -1.11, "C8": 0.91, "O9": -1.09, "C10": 0.78, "O11": -1.14}, "work_function_eV": {"clean": 4.45, "with_it": 4.76}, "d_band_centre_of_the_bonded_atoms_when_clean_eV": -0.11, "largest_move_of_a_slab_atom_Å": 0.1, "wavenumbers_cm-1": "79i 16 27 48 70 83 85 88 95 102 108 129 142 183 333 344 350 362 375 389 405 421 426 461 462 512 545 562 1812 1832 1878 1909 2021", "structure_Å": "Mo1 0.00 0.00 2.25; C2 -1.78 0.99 2.35; O3 -2.81 1.54 2.49; C4 -1.02 -1.76 2.60; O5 -1.55 -2.66 3.10; C6 1.08 1.84 2.37; O7 1.58 2.68 3.02; C8 0.05 0.28 4.25; O9 0.08 0.48 5.38; C10 1.76 -1.04 2.50; O11 2.72 -1.64 2.74; Si(s) 1.18 -0.75 -0.04; Si(s) -1.15 0.61 -0.06; Mo(s) -1.12 -2.02 -0.06; Mo(s) 1.14 1.89 -0.05"}}, "notes": ["Whatever has over nine atoms other than H is in a wider cell than the rest. Each energy is taken against its own cell's clean slab."], "doubts": ["Some of these results are doubtful; see the notes after them."], "notes_on_the_results": {"doubts": ["Mo(CO)5* has a pose 0.54 eV lower in rev-vdW-DF2 that counts as broken, though its Mo–C distance is only 2.95 Å, so its energy depends on where a bond is taken to end.", "Mo(CO)4* has a ligand that touches its Mo only by another atom than the usual C, which is 3.11 Å away."]}, "run_times": ["a search for a fragment's poses with the learned potential PET-MAD (119 atoms): 1,554 s on 16 vCPUs (AMD EPYC).", "a search for a step's saddles with the learned potential PET-MAD, 2 runs (119 atoms): 2,003 to 2,122 s each on 16 vCPUs (AMD EPYC, Intel Xeon).", "rev-vdW-DF2 search for a saddle and its ends in our DFT code, with the learned potential PET-MAD choosing the steps, 5 runs (119 atoms): 408 to 6,037 s each on 16 vCPUs (AMD EPYC, Intel Xeon).", "rev-vdW-DF2 relaxation of a slab in our DFT code (108 atoms): 53 s on 16 vCPUs (Intel Xeon).", "rev-vdW-DF2 single point on a slab in our DFT code, with a search for lower electronic states, 3 runs (108 to 119 atoms): 39 to 999 s each on 16 vCPUs (AMD EPYC, Intel Xeon).", "r²SCAN+rVV10 single point on a slab in our DFT code, with a search for lower electronic states, 2 runs (108 to 119 atoms): 303 to 594 s each on 16 vCPUs (Intel Xeon).", "optB88-vdW single point on a slab in our DFT code, with a search for lower electronic states, 2 runs (108 to 119 atoms): 68 to 76 s each on 16 vCPUs (AMD EPYC).", "RPBE single point on a slab in our DFT code, with a search for lower electronic states, 2 runs (108 to 119 atoms): 80 to 95 s each on 16 vCPUs (Intel Xeon).", "searches for saddles and their ends with a learned potential, and not DFT (119 atoms): 41 s on one shared H100.", "rev-vdW-DF2 relaxation of a held top in our DFT code, with the learned potential PET-MAD choosing the steps, 2 runs (119 atoms): 164 to 233 s each on 16 vCPUs (AMD EPYC, Intel Xeon).", "rev-vdW-DF2 force constants of an adsorbate by finite differences in our DFT code, 2 runs (119 atoms): 765 to 861 s each on 16 vCPUs (AMD EPYC, Intel Xeon)."]}